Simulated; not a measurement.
{"material": "amorphous SiO₂/largely crystalline HfO₂ with an oxide layer of 75% Tl and 25% La", "family": "dipole layers between amorphous silica and largely crystalline hafnia", "design": {"dopant": "Tl", "codopant": "La", "share": 25}, "added_cations_1e14_per_cm2": {"La": 1.81, "Tl": 5.44}, "method": "Learned potentials made this structure. NEP89 quenched the two films, and PET-MAD relaxed them, and then, with every mass set to 25 u, melted the middle of the stack at 5000 K, held it at 3200 K for 4.5 ps, cooled it to 1400 K in 9 ps and then to 100 K, and relaxed it. r²SCAN at 500 eV (PAW, Γ point, dipole correction) then relaxed it for up to 12 steps, towards 0.12 eV/Å. Atoms tagged 0 stayed where the potentials put them, and those tagged 2 moved as one body. The undoped stacks' and crystalline oxides' values were calculated beforehand in the DFT code, with the same PAW files. A threshold shift is the vacuum step of a blank, which is the same stack with a layer of HfO₂, less this stack's.", "check_against_measurements": "This method missed its check: for six elements, differences between mean shifts were 0.32 V off, where 0.25 was allowed and predicting no change gives 0.44. That supports a large change's direction, and not its size. The other quantities are unchecked. No measured shift was compared for Tl.", "limits": "There is no silicon channel, gate metal or fixed charge, and the layer was put at the interface by hand. The potentials have no explicit long-range electrostatics. PET-MAD's energies favour large dipoles more than r²SCAN's do, so it probably exaggerates differences between layers. The slab's free faces can set its gap. The melt's height is fixed by an assumed volume for each oxide, which the added thickness mostly repeats.", "note": "This is one small glass. Its step scatters from glass to glass by 0.6 to 1.2 V, depending on the layer, so only the mean of many is a prediction. A state's shares are as the DFT code divides it among the atoms, and another division would give other shares.", "zero_of_the_shifts": "The blank only adds HfO₂ to HfO₂, which should shift nothing, yet its vacuum step lies 0.26 ± 0.05 V from that of the stack with no layer, for an unknown cause. So the zero of these shifts is unsure by about that much, and those from the blank were mostly more negative than the measured ones.", "threshold_shift_of_all_cells_V": {"mean": -1.09, "standard_error": 0.087, "cells": 125, "mean_from_the_stack_with_no_layer": -0.82}, "r2SCAN": {"vacuum_step_hafnia_less_silica_eV": -0.863, "slab_gap_eV": 3.779, "highest_filled_state_shares": {"O": 0.63, "Si": 0.01, "Hf": 0.03, "Tl": 0.33, "La": 0.0}, "lowest_empty_state_shares": {"O": 0.38, "Si": 0.01, "Hf": 0.11, "Tl": 0.48, "La": 0.02}, "threshold_shift_V": -0.998, "largest_force_left_eV_per_angstrom": 0.091, "dopants": {"La": {"effective_coordination_number": 5.06, "oxygen_bond_angstrom": 2.397, "share_of_its_oxygens_on_Si": 0.45, "share_of_its_oxygens_on_Hf": 0.73}, "Tl": {"effective_coordination_number": 3.93, "oxygen_bond_angstrom": 2.645, "share_of_its_oxygens_on_Si": 0.56, "share_of_its_oxygens_on_Hf": 0.6}}, "Si_O_Si_bridges": 42, "oxygens_on_one_Si": 12, "O_O_bonds": 0}, "structure_from_the_learned_potentials": {"cell_angstrom": [10.5, 10.5, 29.0], "elements": "O O O O Si O Si O O O O O Si O O Si Si Si O Si Si O O O Si O Si O O Si O O O Si O O O O O Si Si O O Si O O O O O Si Si O O O O O O Si Si O Si O O O Si Si O O Si O O Si O Hf Hf O O O O O O O O O O O O Hf O O Hf Hf O O O Hf Hf O O Hf O Hf Hf O Hf Hf Hf Hf O O Hf O Hf O O O O O O O O O O Hf O O O O Hf Hf Hf Hf O O O O Hf O Hf O O Hf O O Tl O O Tl O O Tl Tl Tl La O La O Tl", "tags": "01001111001000010100011011110001001000001110110010001011111100011010110121211222221112211222122211121112112111222212111121112122211212222221211111111111111111", "positions_angstrom": [[7.958, 3.794, 7.649], [6.295, 8.673, 10.051], [5.118, 6.359, 5.349], [9.864, 5.05, 6.098], [2.905, 9.67, 9.569], [0.807, 2.804, 9.796], [3.044, 4.553, 10.94], [6.928, 4.303, 12.322], [9.252, 0.925, 7.8], [0.346, 1.408, 5.668], [4.54, 4.486, 11.47], [6.62, 9.999, 7.663], [1.799, 3.466, 8.612], [5.679, 4.941, 7.438], [5.818, 0.955, 5.49], [10.316, 9.236, 14.354], [1.825, 1.175, 6.345], [6.952, 7.48, 10.954], [1.164, 7.209, 6.556], [4.845, 2.131, 6.041], [5.746, 4.946, 5.805], [6.403, 3.684, 9.744], [10.01, 1.883, 14.274], [1.703, 10.051, 6.351], [0.975, 1.295, 10.439], [6.121, 6.182, 10.544], [6.271, 7.548, 14.069], [6.821, 7.877, 12.531], [5.318, 7.782, 7.679], [0.31, 5.913, 7.13], [3.46, 8.271, 6.004], [2.291, 3.888, 12.222], [8.858, 8.914, 8.83], [5.643, 9.071, 8.612], [2.886, 8.643, 10.825], [2.117, 8.838, 8.429], [7.311, 4.863, 5.34], [4.976, 3.59, 5.289], [1.847, 2.175, 7.633], [2.095, 8.552, 6.831], [9.566, 7.582, 9.419], [9.63, 8.659, 13.07], [7.833, 0.683, 10.063], [9.296, 1.217, 6.171], [5.106, 8.539, 14.59], [3.105, 3.798, 9.488], [4.357, 10.012, 8.93], [9.771, 6.56, 8.155], [8.48, 7.098, 10.551], [6.4, 3.652, 8.122], [5.002, 7.804, 6.079], [8.697, 2.614, 5.595], [0.447, 7.658, 10.255], [8.28, 0.032, 5.622], [10.39, 0.226, 9.957], [2.434, 4.876, 14.684], [2.478, 6.019, 10.586], [8.974, 0.059, 9.154], [0.876, 1.328, 13.662], [9.154, 9.988, 15.326], [6.719, 10.214, 6.026], [3.318, 1.574, 5.767], [5.481, 2.404, 7.551], [0.886, 1.414, 12.045], [2.817, 3.613, 13.781], [8.514, 4.124, 6.153], [2.4, 0.629, 10.029], [6.064, 8.851, 5.401], [6.061, 4.645, 11.016], [1.607, 7.308, 12.668], [1.253, 4.799, 7.862], [1.817, 7.42, 11.098], [6.182, 2.451, 21.888], [3.56, 2.497, 19.634], [7.646, 2.449, 23.28], [7.402, 7.546, 15.261], [7.715, 0.496, 19.478], [0.928, 5.952, 21.891], [0.929, 9.456, 21.887], [0.931, 2.454, 21.897], [8.904, 9.464, 21.69], [3.693, 7.705, 23.646], [9.856, 7.7, 20.086], [9.808, 4.143, 19.846], [1.079, 10.273, 14.134], [6.499, 4.197, 23.71], [3.656, 9.466, 21.691], [6.148, 4.092, 14.312], [2.336, 3.981, 19.429], [3.691, 4.203, 23.657], [5.069, 7.7, 22.181], [7.651, 5.948, 23.279], [4.812, 9.864, 17.973], [1.254, 7.704, 23.699], [8.907, 2.452, 21.698], [5.063, 0.702, 22.18], [5.966, 4.324, 18.159], [4.873, 4.249, 20.072], [0.274, 8.063, 15.453], [10.313, 0.704, 22.182], [10.174, 0.691, 20.028], [3.588, 9.672, 19.607], [3.342, 5.778, 19.589], [6.504, 7.699, 23.706], [8.557, 1.468, 15.7], [6.125, 0.967, 18.343], [7.651, 9.453, 23.276], [1.215, 7.788, 17.529], [4.958, 0.788, 20.118], [9.727, 6.636, 17.492], [2.401, 5.952, 23.276], [6.178, 9.451, 21.891], [2.4, 2.453, 23.285], [8.939, 4.203, 23.653], [2.472, 0.907, 19.38], [1.247, 0.701, 23.709], [7.174, 2.825, 18.807], [1.621, 6.277, 18.702], [2.938, 7.745, 16.515], [9.434, 2.073, 17.426], [8.938, 0.701, 23.655], [10.142, 9.305, 17.782], [7.263, 5.742, 18.824], [9.109, 5.966, 19.362], [6.496, 0.702, 23.705], [1.974, 8.936, 18.872], [3.689, 0.704, 23.653], [1.25, 4.205, 23.711], [10.316, 7.704, 22.178], [9.084, 9.518, 19.504], [8.81, 8.229, 16.575], [10.315, 4.201, 22.185], [6.346, 4.502, 16.234], [8.906, 5.954, 21.694], [8.943, 7.705, 23.647], [3.658, 5.949, 21.694], [2.4, 9.456, 23.275], [3.656, 2.456, 21.699], [5.063, 4.198, 22.185], [7.668, 8.556, 18.164], [6.18, 5.947, 21.894], [8.998, 2.268, 19.414], [4.443, 7.705, 19.866], [4.751, 2.496, 17.968], [1.332, 0.713, 17.255], [4.432, 5.706, 17.924], [7.383, 2.542, 14.504], [1.132, 4.198, 17.152], [6.926, 0.652, 16.554], [4.403, 3.277, 13.962], [6.27, 0.468, 11.657], [4.69, 0.563, 15.097], [9.743, 6.353, 13.066], [3.095, 7.07, 14.391], [5.532, 6.094, 14.018], [5.396, 7.732, 17.375], [2.112, 2.208, 14.229], [8.93, 2.898, 11.787]]}, "structure_after_r2SCAN": {"cell_angstrom": [10.5, 10.5, 29.0], "elements": "O O O O Si O Si O O O O O Si O O Si Si Si O Si Si O O O Si O Si O O Si O O O Si O O O O O Si Si O O Si O O O O O Si Si O O O O O O Si Si O Si O O O Si Si O O Si O O Si O Hf Hf O O O O O O O O O O O O Hf O O Hf Hf O O O Hf Hf O O Hf O Hf Hf O Hf Hf Hf Hf O O Hf O Hf O O O O O O O O O O Hf O O O O Hf Hf Hf Hf O O O O Hf O Hf O O Hf O O Tl O O Tl O O Tl Tl Tl La O La O Tl", "tags": "01001111001000010100011011110001001000001110110010001011111100011010110121211222221112211222122211121112112111222212111121112122211212222221211111111111111111", "positions_angstrom": [[7.958, 3.794, 7.649], [6.308, 8.704, 10.036], [5.118, 6.359, 5.349], [9.864, 5.05, 6.098], [2.897, 9.679, 9.566], [0.789, 2.812, 9.764], [3.054, 4.572, 10.913], [6.967, 4.473, 12.235], [9.252, 0.925, 7.8], [0.346, 1.408, 5.668], [4.555, 4.498, 11.443], [6.62, 9.999, 7.663], [1.799, 3.466, 8.612], [5.679, 4.941, 7.438], [5.818, 0.955, 5.49], [10.15, 9.233, 14.147], [1.825, 1.175, 6.345], [6.924, 7.462, 10.892], [1.164, 7.209, 6.556], [4.845, 2.131, 6.041], [5.746, 4.946, 5.805], [6.39, 3.662, 9.737], [9.904, 1.921, 14.153], [1.703, 10.051, 6.351], [0.963, 1.301, 10.392], [6.073, 6.208, 10.369], [6.104, 7.478, 13.957], [6.719, 7.795, 12.461], [5.318, 7.782, 7.679], [0.31, 5.913, 7.13], [3.46, 8.271, 6.004], [2.269, 3.901, 12.162], [8.858, 8.914, 8.83], [5.643, 9.071, 8.612], [2.862, 8.661, 10.824], [2.117, 8.838, 8.429], [7.311, 4.863, 5.34], [4.976, 3.59, 5.289], [1.847, 2.175, 7.633], [2.095, 8.552, 6.831], [9.554, 7.577, 9.417], [9.558, 8.631, 12.831], [7.844, 0.688, 10.07], [9.296, 1.217, 6.171], [4.951, 8.482, 14.472], [3.113, 3.795, 9.472], [4.357, 10.012, 8.93], [9.771, 6.56, 8.155], [8.453, 7.062, 10.515], [6.4, 3.652, 8.122], [5.002, 7.804, 6.079], [8.697, 2.614, 5.595], [0.446, 7.64, 10.222], [8.28, 0.032, 5.622], [10.412, 0.204, 9.907], [2.355, 4.801, 14.66], [2.518, 6.045, 10.541], [8.971, 0.054, 9.152], [0.77, 1.329, 13.587], [8.93, 9.991, 15.042], [6.719, 10.214, 6.026], [3.318, 1.574, 5.767], [5.481, 2.404, 7.551], [0.838, 1.437, 11.981], [2.741, 3.57, 13.724], [8.514, 4.124, 6.153], [2.402, 0.648, 10.005], [6.064, 8.851, 5.401], [6.056, 4.708, 10.943], [1.564, 7.277, 12.629], [1.253, 4.799, 7.862], [1.807, 7.418, 11.071], [5.911, 2.55, 21.624], [3.329, 2.586, 19.36], [7.376, 2.547, 23.016], [7.237, 7.487, 15.133], [7.48, 0.587, 19.236], [0.658, 6.05, 21.627], [0.659, 9.554, 21.623], [0.661, 2.553, 21.633], [8.634, 9.563, 21.426], [3.422, 7.804, 23.382], [9.606, 7.792, 19.828], [9.532, 4.254, 19.585], [0.926, 10.264, 14.017], [6.228, 4.295, 23.446], [3.386, 9.564, 21.427], [6.05, 4.044, 14.109], [2.115, 4.058, 19.093], [3.421, 4.302, 23.393], [4.798, 7.798, 21.917], [7.381, 6.047, 23.015], [4.58, 9.952, 17.731], [0.984, 7.803, 23.435], [8.637, 2.551, 21.434], [4.792, 0.8, 21.916], [5.738, 4.373, 17.885], [4.631, 4.335, 19.805], [0.056, 8.074, 15.277], [10.042, 0.803, 21.918], [9.936, 0.804, 19.77], [3.333, 9.761, 19.347], [3.128, 5.847, 19.303], [6.234, 7.798, 23.442], [8.357, 1.46, 15.46], [5.895, 1.056, 18.104], [7.381, 9.552, 23.012], [0.988, 7.901, 17.398], [4.718, 0.882, 19.86], [9.504, 6.698, 17.3], [2.131, 6.05, 23.012], [5.908, 9.549, 21.627], [2.129, 2.551, 23.021], [8.668, 4.302, 23.39], [2.25, 0.999, 19.093], [0.977, 0.8, 23.445], [6.903, 2.911, 18.637], [1.403, 6.359, 18.497], [2.712, 7.92, 16.425], [9.158, 2.15, 17.187], [8.668, 0.799, 23.391], [9.91, 9.428, 17.534], [6.967, 5.862, 18.54], [8.808, 6.068, 19.14], [6.225, 0.8, 23.441], [1.65, 9.019, 18.812], [3.419, 0.803, 23.389], [0.98, 4.304, 23.447], [10.046, 7.803, 21.914], [8.862, 9.626, 19.263], [8.626, 8.272, 16.365], [10.045, 4.3, 21.921], [6.337, 4.388, 16.009], [8.635, 6.053, 21.43], [8.673, 7.804, 23.383], [3.388, 6.048, 21.43], [2.13, 9.555, 23.011], [3.386, 2.555, 21.435], [4.793, 4.296, 21.921], [7.475, 8.634, 17.956], [5.91, 6.046, 21.63], [8.74, 2.368, 19.173], [4.232, 7.786, 19.593], [4.523, 2.572, 17.688], [1.079, 0.832, 17.024], [4.221, 5.759, 17.613], [7.247, 2.449, 14.153], [0.76, 4.301, 16.894], [6.706, 0.703, 16.321], [4.316, 3.191, 13.847], [6.01, 0.633, 11.425], [4.406, 0.49, 14.967], [9.712, 6.308, 13.039], [2.968, 7.009, 14.408], [5.346, 6.038, 13.916], [5.277, 7.808, 17.269], [2.018, 2.174, 14.163], [8.833, 2.808, 11.706]]}, "run_times": ["melt and quench of 2 cells with the learned potential PET-MAD, 64 runs (158 atoms): 2,806 to 4,915 s each on 4 vCPUs (AMD EPYC, Intel Xeon).", "r²SCAN relaxation, 125 runs (158 atoms): 82 to 870 s each on 16 vCPUs (AMD EPYC, Intel Xeon).", "HSE06 single point, 4 runs (158 atoms): 416 to 994 s each on 16 vCPUs (AMD EPYC, Intel Xeon)."]}